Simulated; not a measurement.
{"formula": "Ca4CuGa3", "space_group": "Pmm2", "property": "orbital make-up of the electronic states", "method": {"name": "r²SCAN, with Löwdin's projections of the states", "program": "our DFT code", "known_error": "In our tests on 61 crystals, our DFT code and VASP agreed within 0.05 eV on a centre and 1 point on a share nine times in ten, but another choice of orbitals often changes a share by 10 to 60% of itself, and typically moves a centre by 0.1 eV, or by 0.3 for an early metal's d and 0.7 for a metal's p."}, "notes": ["Our DFT code projects the states on free atoms' orbitals, made orthogonal by Löwdin's method, and our own script averages over energy, so counts and shares are approximate.", "A shell's centre is the mean energy of the middle 80% of its filled states, over all its element's atoms, and its marks are the means around their 10% and 90% points. Its count includes its share of the bonds, so a formally empty shell has one too.", "Energies are from the Fermi level, and states are counted down to −12 eV, or −17 for Ga 4s and Ga 4p. A shell may have gaps between its marks, so its centre is a mean and needn't be a level. Weight in a distant band can pull a mark far out, and the centre too.", "Densities of states are of both spins, and are converged to about 5%, except beside narrow peaks and in dips. Those at the Fermi level are averaged over about 0.1 eV, so beside a steep edge they take in its tail.", "The rest of the states lies in shells that aren't named, such as most elements' outer s, or in no orbital, as between the atoms. Most metals' empty p shells aren't projected on, so their neighbours' counts and shares take in part of that weight.", "The empty d shell of Ca is projected on for the shares, and not for the counts.", "The d shell of Ca is wide enough to take in part of the neighbours' states, so its weight at the Fermi level can be too high."], "values": {"filled_shells": {"Cu 3d": {"electrons_per_atom": 9.8, "centre_eV": -3.09, "lower_mark_eV": -3.4, "upper_mark_eV": -2.7}, "Ga 4s": {"electrons_per_atom": 1.5, "centre_eV": -6.0, "lower_mark_eV": -7.8, "upper_mark_eV": -2.4}, "Ga 4p": {"electrons_per_atom": 3.0, "centre_eV": -1.65, "lower_mark_eV": -4.6, "upper_mark_eV": -0.3}}, "states_at_the_fermi_level_per_eV_per_atom": 0.56, "mean_states_per_eV_per_atom_in_ranges_from_the_fermi_level": {"−1.5 to 0 eV": 0.57, "−0.3 to 0 eV": 0.57, "0 to 0.3 eV": 0.64, "0 to 1.5 eV": 0.64}, "shares_at_the_fermi_level_percent": {"Ga 4p": 44, "Ca 3d": 37, "Cu 3d": 2, "Ga 4s": 1, "the rest": 16}, "states_at_the_fermi_level_per_eV_per_atom_of_its_element": {"Ca 3d": 0.41, "Cu 3d": 0.097, "Ga 4s": 0.021, "Ga 4p": 0.66}}, "structure": {"cell": {"a": 4.203, "b": 4.323, "c": 11.278}, "sites": [["Ca", "1a", 0, 0, 0], ["Ca", "1b", 0, 0.5, 0.2882], ["Ca", "1c", 0.5, 0, 0.5019], ["Ca", "1d", 0.5, 0.5, 0.7879], ["Cu", "1a", 0, 0, 0.6932], ["Ga", "1b", 0, 0.5, 0.5887], ["Ga", "1c", 0.5, 0, 0.2129], ["Ga", "1d", 0.5, 0.5, 0.0751]], "relaxed_in": "r²SCAN", "starting_structure": "a calculated one from the Alexandria database"}, "ground_state": {"method": "r²SCAN", "program": "our DFT code", "energy_above_hull_meV_per_atom": 28, "magnetic_order": "none"}, "notes_on_the_results": {"notes": ["Within 1.5 eV of the Fermi level the density of states, per eV and atom and averaged over about 0.1 eV, is highest (0.75) at +1.30 eV. Within 1.5 eV of the Fermi level it is lowest (0.43) at −1.30 eV."]}, "run_times": {"this_property": ["Our DFT code, r²SCAN single point with density of states, 2 runs (8 atoms, 288 k-points, 1,440-point k-mesh for the density of states): 39 to 44 s each on 16 vCPUs (AMD EPYC).", "Of these, the runs added for the analysis of the shells (methods run: r²SCAN) used 10 vCPU-minutes.", "Of these, the runs added for the analysis of the Fermi level (methods run: r²SCAN) used 12 vCPU-minutes.", "A calculation may also rest on runs that weren't added for it."]}}